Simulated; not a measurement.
{"formula": "PaRh3H", "space_group": "Pm-3m", "property": "relaxed structure and formation energy", "method": {"name": "r²SCAN", "program": "dft", "known_error": "On compounds of Pa to Cm in our tests, with or without rVV10, it missed over 50 measured formation enthalpies by 0.07 to 0.08 eV per atom and 147 volumes by 2.2% on average. Its competing phases and elements may have used any of our builds. Put on one zero, their energies agreed within 0.13 meV per atom in nine of ten, but about one magnetic run in fifty ended in another state."}, "notes": ["A learned potential took the relaxation's first steps, and DFT finished it. No distortion of lower symmetry was looked for, except any that an order of spins or orbitals brings, so the crystal may be unstable against one.", "The values with spin–orbit coupling rest on a further run, with no atom moved. All the others leave it out. With Pa to Cm we haven't tested the coupling's effect on the formation energy against measurement, and it can differ much between functionals and between programs.", "The hull is built from a list of measured and predicted phases of these elements, in the same method. Most of those were relaxed by a learned potential and then loosely by DFT, which in a few left the potential's cell as it was.", "In our tests the cohesive energies of 22 transition metals missed by 0.4 eV per atom on average, and a compound carries its elements' errors in proportion.", "In our tests the cohesive energies of Th to Cm missed by up to 1 eV per atom.", "The states at the Fermi level are averaged over about 0.1 eV.", "The formation energy leaves out zero-point energy, which matters with so much hydrogen.", "The formation energy is relative to tetragonal Pa, fcc Rh and H₂ molecules.", "Our list of phases has no other structure of this formula, so none was compared.", "Few compounds of Pa have been made, so a missing competing phase is likelier than usual.", "Protactinium has no stable isotope, so this crystal is radioactive.", "DFT can miss strong correlation in the 5f bands of protactinium, so the real states at the Fermi level may be quite different."], "structure": {"cell": {"a": 4.071}, "sites": [["Pa", "1a", 0, 0, 0], ["Rh", "3c", 0, 0.5, 0.5], ["H", "1b", 0.5, 0.5, 0.5]], "relaxed_in": "r²SCAN", "before_relaxation": {"source": "a calculated one from the Open Quantum Materials Database", "space_group": "Pm-3m", "cell": {"a": 4.101}, "sites": [["Pa", "1a", 0, 0, 0], ["Rh", "3c", 0, 0.5, 0.5], ["H", "1b", 0.5, 0.5, 0.5]]}}, "values": {"formation_energy_eV_per_atom": -0.756, "energy_above_hull_meV_per_atom": 0, "cohesive_energy_eV_per_atom": 5.76, "band_gap_eV": 0.0, "states_at_fermi_level_per_eV_per_atom": 0.7, "unenhanced_sommerfeld_coefficient_mJ_per_K2_per_mol_of_atoms": 1.65, "density_g_per_cm3": 13.31, "volume_Å3_per_atom": 13.49, "magnetic_order": "none", "formation_energy_with_spin_orbit_eV_per_atom": -0.78, "band_gap_with_spin_orbit_eV": 0.0, "states_at_fermi_level_with_spin_orbit_per_eV_per_atom": 0.71, "dimensions_of_bonding": 3, "is_polar": false, "nearest_neighbours_Å": {"Rh–H": 2.04, "Pa–Rh": 2.88}, "neighbours": {"Pa": "12 Rh at 2.88 Å [cuboctahedron]", "Rh": "2 H at 2.04 Å (180° apart), 4 Pa at 2.88 Å and 8 Rh at 2.88 Å", "H": "6 Rh at 2.04 Å [HRh₆ octahedron]"}, "lowest_mixture_of_other_formulas": [{"formula": "Pa2Rh6H", "space_group": "Fm-3m", "share_of_atoms": 0.9, "formation_energy_eV_per_atom": -0.835, "structure_is_from": "Alexandria"}, {"formula": "H2", "share_of_atoms": 0.1}], "energy_above_that_mixture_meV_per_atom": -5}, "notes_on_the_results": {"notes": ["The relaxed crystal is itself among the listed phases, one from OQMD.", "Weak moments appear on a coarse mesh of k-points, but the finest leaves only a net 0.11 μB in its cell of 5 atoms, which counts as a trace."]}, "run_times": {"relaxation_and_ground_state": ["The learned potential PET-MAD, first guess at the structure, which DFT may not use (5 atoms): 12 s on 4 vCPUs (AMD EPYC).", "r²SCAN single point, 6 runs (5 atoms): from 3 s (500 k-points, light settings) to 10 s (1,372 k-points, spin-polarised) on 4 vCPUs (Intel Xeon), summing to 38 s.", "r²SCAN relaxation (5 atoms, 9×9×9 k-mesh, spin-polarised, 4 steps): 28 s on 4 vCPUs (Intel Xeon).", "r²SCAN single point with band energies (5 atoms, 686 k-points, bands at 140 k-points): 10 s on 4 vCPUs (Intel Xeon).", "r²SCAN single point with density of states (5 atoms, 256 k-points, 2,048-point k-mesh for the density of states): 9 s on 4 vCPUs (Intel Xeon).", "r²SCAN+SOC single point with density of states (5 atoms, 256 k-points, 2,048-point k-mesh for the density of states): 19 s on 4 vCPUs (Intel Xeon).", "Together these used 7.7 vCPU-minutes."]}}